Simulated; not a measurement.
{"formula": "TiSe2", "space_group": "P-3m1", "property": "the elastic constants, and the bulk, shear and Young's moduli", "method": {"name": "small strains, starting from the crystal as relaxed in BEEF-vdW", "program": "VASP 6.6.1", "run_in": "BEEF-vdW", "as_run": ["VASP strained the relaxed crystal, in BEEF-vdW."], "by_quantity": ["bulk modulus: BEEF-vdW, Hill's mean"], "in_general": "The cell is strained slightly along each independent direction, its atoms are relaxed, and the elastic constants are read from the stresses, in the ground state's own method and magnetic order. The moduli are Hill's means for a dense polycrystal at 0 K. They say how a perfect crystal gives at first, and nothing of when it yields or breaks. Our DFT code, VASP or ABINIT gives the forces and stresses, and our own scripts fit the constants to them. Outside our DFT code they also relax the atoms, and they correct VASP's stress for its cutoff."}, "notes": ["VASP strained the relaxed crystal, in BEEF-vdW."], "caution": "Some of these results are doubtful; see the notes after them.", "values": {"bulk_modulus_in_GPa": 18, "shear_modulus_in_GPa": 14, "Young's_modulus_in_GPa": 33}, "structure": {"cell": {"a": 3.569, "c": 6.552}, "sites": [["Ti", "1a", 0, 0, 0], ["Se", "2d", "1/3", "2/3", 0.2357]], "relaxed_in": "BEEF-vdW", "starting_structure": "a measured one from the Crystallography Open Database"}, "notes_on_the_results": {"notes": ["Elastic constants in GPa (atoms relaxed under strains of about 2%, x along a and y in the plane of a and b): C₁₁ = 92.1, C₁₂ = 18.1, C₁₃ = 2.0, C₃₃ = 9.9, C₄₄ = 4.0, C₁₄ = −1.3.", "A polycrystal, by Hill's mean: bulk modulus 17.7 GPa, shear modulus 13.8 GPa, Young's modulus 32.9 GPa, Poisson's ratio 0.19. The crystal is so anisotropic that the mean is only a rough guide, since Reuss's and Voigt's bounds put the bulk modulus between 8.8 and 26.5 GPa and the shear modulus between 7.1 and 20.5 GPa."]}, "run_times": {"this_calculation": ["The learned potential PET-OMat, finite-difference Hessian to precondition DFT's relaxation, 4 runs (3 atoms): 12 s each on 4 vCPUs (AMD EPYC), summing to 48 s.", "VASP, BEEF-vdW relaxation in a fixed cell for the elastic constants, 4 runs (3 atoms, 4,851 k-points, 3 steps): 5.6 to 12 min each on 16 vCPUs, summing to 36 min.", "Together these used 9.6 vCPU-hours."]}}